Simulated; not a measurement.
{"formula": "ScZr5Al6", "space_group": "Immm", "property": "Bader charges", "method": {"name": "r²SCAN, with Bader's analysis of the density", "program": "our DFT code", "known_error": "In our tests on over 100 crystals, our DFT code's and VASP's mean charges of an element differed by 0.01 e in the median, and by about 0.3 e at most, in perchlorates, where our DFT code's match a calculation with all the electrons."}, "notes": ["Sites are numbered by element in the order of the structure's list, and are given only where an element's atoms differ by 0.05 e or more.", "A Bader charge is not an oxidation state: in a salt it's usually smaller, and in an alloy it also counts how the atoms share the space.", "Our own script averages the atoms' charges, and gives any maximum of the density on a bond between two like atoms of a non-metal or metalloid to those atoms.", "Electrons between the atoms, as in an electride, count as an atom's unless the density has a maximum there."], "structure": {"cell": {"a": 4.295, "b": 8.331, "c": 12.888}, "sites": [["Sc", "2a", 0, 0, 0], ["Zr", "2d", 0.5, 0, 0.5], ["Zr", "4i", 0, 0, 0.3343], ["Zr", "4j", 0.5, 0, 0.1659], ["Al", "4h", 0, 0.2494, 0.5], ["Al", "8l", 0, 0.2504, 0.1677]], "relaxed_in": "r²SCAN", "starting_structure": "a calculated one from the Alexandria database"}, "values": {"mean_charges_e": {"Sc": 1.28, "Zr": 0.75, "Al": -0.84}, "charges_of_unlike_sites_e": {"Zr1": 0.76, "Zr2": 0.78, "Zr3": 0.71, "Al1": -0.9, "Al2": -0.81}, "mean_basin_volumes_Å3": {"Sc": 12.2, "Zr": 17.8, "Al": 21.5}}, "ground_state": {"method": "r²SCAN", "program": "our DFT code", "energy_above_hull_meV_per_atom": 59, "magnetic_order": "none"}, "run_times": {"this_property": ["Our DFT code, r²SCAN single point with Bader charges (12 atoms, 400 k-points): 11 s on 16 vCPUs (AMD EPYC)."]}}